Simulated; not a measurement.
{"material": "amorphous Mg₀.₇Ta₀.₃O₁.₄₅ on GaN", "family": "amorphous insulators on GaN and silicon carbide", "design": {"channel": "GaN", "host": "Mg", "guest": "Ta", "share": 0.3, "nitrogen": 0}, "what": "one cell of amorphous Mg₀.₇Ta₀.₃O₁.₄₅", "formula": "Mg33Ta14O68", "method": "Quenched from the melt with the learned potential PET-MAD, which also gave the vibrations, and relaxed with its cell in r²SCAN (our DFT code). The gap with vibrations is from one snapshot, so its difference from the gap at rest is noisy. A gap is at Γ. It passes over one filled level for every 20 anions, and up to as many empty ones that are spread over fewer than ten atoms. The optical permittivity is from r²SCAN in VASP.", "check_against_measurements": {"summary": "Barriers for holes were compared with 18 photoemission values from three groups, mostly of simple oxides on GaN. A change of insulator within one group's values was 0.63 eV off, against 1.03 eV for predicting no change, but among the metal oxides alone it was hardly better than predicting no change. Barriers for electrons failed the same check (1.6 eV off, no better than no change), and oxynitrides, the interface's own dipole and the other properties are unchecked.", "properties": {"barrier for holes": {"bar": "missed, with an error in a change of 0.63 eV, where 0.5 was allowed and predicting no change gives 1.03", "least_change_taken_as_resolved": "0.65 eV"}}, "failed": {"barrier for electrons": "an error in a change of 1.63 eV, against a bar of 0.50 and 1.60 for predicting no change"}}, "known_limit": "Against 12 measured cases on GaN and SiC, ten of this method's conduction edges were within about 0.8 eV, as often high as low. MgO's was about 3 eV too low, and that of an oxide of Al and Ti 1.5 eV too high. So a change in the barrier for electrons between insulators was no better than predicting none.", "caveats": ["By our own rule, a cell is partly crystallised if its cations' strongest Bragg peak is over half a perfect crystal's. Glassy ones have 0.15 to 0.4 of it, and some lie between.", "The hybrid's gaps of these glasses can miss those of real films by about 2 eV either way. Silica's is 9.9 eV against a measured 8.9 (Afanas'ev and Stesmans, 2000), and MgO's barriers on GaN are 2.3 eV for holes and 0.1 for electrons, against a measured 1.2 and 2.8 (Supardan and colleagues, 2019)."], "quench_ps": 13.8, "partly_crystallised": false, "density_g_cm3": 5.154, "optical_permittivity_zz": 3.25, "gap_ev": {"r2scan": 4.138, "hse06": 5.01, "dielectric_dependent_pbe0": 6.324, "dielectric_dependent_pbe0_with_vibrations": 6.232}, "cations": {"Mg": {"anions_around": 4.97, "median_bond_angstrom": 2.04}, "Ta": {"anions_around": 5.5, "median_bond_angstrom": 1.948}}, "largest_force_left_ev_angstrom": 0.062, "structure_from_learned_potential": {"lattice_angstrom": [[11.299, 0.0, 0.0], [0.0, 11.299, 0.0], [0.0, 0.0, 11.299]], "sites_fractional": [["O", 0.941, 0.8261, 0.8238], ["Mg", 0.1109, 0.8107, 0.7731], ["O", 0.6917, 0.255, 0.9355], ["O", 0.1706, 0.4959, 0.2385], ["Mg", 0.2392, 0.2954, 0.9015], ["O", 0.0412, 0.8, 0.5927], ["Ta", 0.8127, 0.4895, 0.2489], ["Ta", 0.9223, 0.7118, 0.9441], ["Mg", 0.3194, 0.5844, 0.2135], ["O", 0.3337, 0.6054, 0.879], ["O", 0.4618, 0.8705, 0.3548], ["Mg", 0.6943, 0.2432, 0.112], ["O", 0.667, 0.7263, 0.7652], ["Ta", 0.7577, 0.2874, 0.7843], ["O", 0.1108, 0.9733, 0.1756], ["Ta", 0.2175, 0.1082, 0.1806], ["Mg", 0.0617, 0.4798, 0.1007], ["Mg", 0.5984, 0.7559, 0.3259], ["O", 0.4252, 0.8072, 0.7292], ["Ta", 0.5761, 0.8591, 0.8106], ["O", 0.9658, 0.7779, 0.3121], ["O", 0.0808, 0.1944, 0.2305], ["O", 0.8883, 0.5754, 0.851], ["O", 0.7173, 0.0971, 0.5175], ["O", 0.7419, 0.2399, 0.2983], ["Ta", 0.5738, 0.0772, 0.6255], ["O", 0.9297, 0.3703, 0.1984], ["O", 0.4877, 0.0271, 0.7814], ["Mg", 0.0055, 0.4104, 0.4746], ["O", 0.0243, 0.2044, 0.6538], ["O", 0.2462, 0.1725, 0.7807], ["Mg", 0.4528, 0.8277, 0.5561], ["O", 0.0598, 0.5871, 0.4574], ["O", 0.5107, 0.2229, 0.537], ["O", 0.324, 0.7171, 0.4555], ["O", 0.9612, 0.4704, 0.6367], ["O", 0.7819, 0.2986, 0.5972], ["Mg", 0.5968, 0.7224, 0.0719], ["Ta", 0.9052, 0.2091, 0.2642], ["O", 0.942, 0.8447, 0.0661], ["O", 0.7377, 0.6458, 0.2768], ["Mg", 0.5889, 0.1117, 0.9057], ["Mg", 0.0749, 0.6397, 0.2921], ["O", 0.904, 0.3254, 0.8409], ["Mg", 0.9487, 0.0139, 0.0949], ["Mg", 0.6638, 0.2713, 0.4552], ["Ta", 0.4752, 0.5419, 0.488], ["O", 0.4013, 0.4791, 0.349], ["O", 0.5615, 0.108, 0.0839], ["O", 0.6277, 0.8719, 0.182], ["O", 0.9348, 0.5864, 0.1814], ["Mg", 0.1138, 0.9581, 0.5655], ["O", 0.0664, 0.6533, 0.0051], ["O", 0.8835, 0.0345, 0.2755], ["Mg", 0.1622, 0.0326, 0.8815], ["Mg", 0.3444, 0.7822, 0.8845], ["O", 0.9586, 0.0151, 0.5063], ["O", 0.2381, 0.1535, 0.026], ["O", 0.3452, 0.9767, 0.1975], ["O", 0.3889, 0.4589, 0.1016], ["Mg", 0.8499, 0.7505, 0.1784], ["Mg", 0.5276, 0.4889, 0.2106], ["O", 0.6268, 0.9139, 0.6393], ["Mg", 0.0171, 0.9381, 0.3376], ["Mg", 0.3255, 0.0378, 0.6953], ["O", 0.2232, 0.7365, 0.2185], ["O", 0.6768, 0.4198, 0.1714], ["O", 0.19, 0.3918, 0.7452], ["O", 0.6797, 0.4387, 0.7463], ["Ta", 0.1768, 0.2573, 0.6371], ["O", 0.5547, 0.6879, 0.5039], ["Ta", 0.3002, 0.83, 0.3382], ["O", 0.6077, 0.4477, 0.4896], ["Mg", 0.7017, 0.7676, 0.5907], ["Mg", 0.7136, 0.5819, 0.8527], ["O", 0.3108, 0.2011, 0.2929], ["Ta", 0.0058, 0.6392, 0.6028], ["Ta", 0.434, 0.4954, 0.9485], ["O", 0.4363, 0.0064, 0.5546], ["O", 0.9981, 0.0686, 0.9326], ["Mg", 0.7833, 0.477, 0.5845], ["O", 0.8425, 0.4684, 0.4088], ["Mg", 0.125, 0.8164, 0.0791], ["Mg", 0.8669, 0.9882, 0.8443], ["O", 0.833, 0.6557, 0.5722], ["Mg", 0.5131, 0.3527, 0.6921], ["O", 0.493, 0.6571, 0.2072], ["Mg", 0.8418, 0.7177, 0.409], ["O", 0.6924, 0.9652, 0.8796], ["O", 0.5803, 0.5624, 0.9639], ["O", 0.5016, 0.8129, 0.9556], ["O", 0.8634, 0.1758, 0.0968], ["Mg", 0.2673, 0.5434, 0.7269], ["O", 0.1806, 0.9549, 0.7188], ["O", 0.566, 0.0769, 0.3298], ["Mg", 0.0219, 0.4548, 0.8113], ["O", 0.7236, 0.8373, 0.4259], ["O", 0.2521, 0.1345, 0.5522], ["O", 0.189, 0.9306, 0.4067], ["O", 0.407, 0.4917, 0.6292], ["Ta", 0.5182, 0.996, 0.1996], ["O", 0.4194, 0.3619, 0.8542], ["O", 0.9406, 0.2438, 0.4332], ["Mg", 0.9768, 0.2396, 0.9736], ["O", 0.5997, 0.2049, 0.7392], ["O", 0.0956, 0.3722, 0.9697], ["Mg", 0.3894, 0.1359, 0.4388], ["O", 0.2013, 0.8609, 0.9304], ["O", 0.8233, 0.1196, 0.7319], ["O", 0.7676, 0.6995, 0.018], ["Mg", 0.2439, 0.3656, 0.3323], ["O", 0.12, 0.6321, 0.7327], ["Ta", 0.8839, 0.148, 0.5716], ["Mg", 0.7337, 0.9974, 0.3717], ["O", 0.1732, 0.3529, 0.4943]]}, "structure_after_r2scan": {"lattice_angstrom": [[11.174, 0.122, 0.184], [0.122, 11.267, 0.059], [0.184, 0.059, 11.325]], "sites_fractional": [["O", 0.9394, 0.8259, 0.8301], ["Mg", 0.1086, 0.81, 0.7721], ["O", 0.6865, 0.2557, 0.9346], ["O", 0.1661, 0.4873, 0.2406], ["Mg", 0.2431, 0.2898, 0.8927], ["O", 0.0466, 0.8029, 0.594], ["Ta", 0.8074, 0.4747, 0.2466], ["Ta", 0.9221, 0.7098, 0.9503], ["Mg", 0.3129, 0.5792, 0.2203], ["O", 0.3305, 0.607, 0.8796], ["O", 0.4608, 0.875, 0.3672], ["Mg", 0.6917, 0.2477, 0.109], ["O", 0.6641, 0.7311, 0.7643], ["Ta", 0.7575, 0.2926, 0.7849], ["O", 0.1096, 0.9694, 0.1788], ["Ta", 0.2205, 0.0985, 0.176], ["Mg", 0.0638, 0.4774, 0.097], ["Mg", 0.5942, 0.7553, 0.3296], ["O", 0.4192, 0.8306, 0.7283], ["Ta", 0.5776, 0.8686, 0.8123], ["O", 0.9518, 0.7671, 0.3129], ["O", 0.0844, 0.1939, 0.2246], ["O", 0.8897, 0.5748, 0.8577], ["O", 0.7206, 0.1062, 0.5145], ["O", 0.7545, 0.2822, 0.3068], ["Ta", 0.5762, 0.09, 0.6267], ["O", 0.936, 0.3663, 0.1857], ["O", 0.4932, 0.0366, 0.7852], ["Mg", 0.016, 0.4149, 0.4741], ["O", 0.0254, 0.2055, 0.6553], ["O", 0.2579, 0.1663, 0.7715], ["Mg", 0.4701, 0.8439, 0.5548], ["O", 0.0715, 0.5898, 0.4579], ["O", 0.5069, 0.2297, 0.5354], ["O", 0.3329, 0.6849, 0.4307], ["O", 0.965, 0.4716, 0.6359], ["O", 0.7856, 0.3039, 0.5975], ["Mg", 0.5883, 0.7285, 0.0705], ["Ta", 0.912, 0.2113, 0.2667], ["O", 0.9373, 0.8418, 0.0731], ["O", 0.7156, 0.6292, 0.2745], ["Mg", 0.5853, 0.1174, 0.9088], ["Mg", 0.0669, 0.6339, 0.2884], ["O", 0.9024, 0.3245, 0.8454], ["Mg", 0.9445, 0.0111, 0.099], ["Mg", 0.6641, 0.2861, 0.4604], ["Ta", 0.4652, 0.5503, 0.4849], ["O", 0.4121, 0.4695, 0.3453], ["O", 0.5609, 0.1087, 0.0863], ["O", 0.6324, 0.8689, 0.1822], ["O", 0.9221, 0.5807, 0.176], ["Mg", 0.1231, 0.9634, 0.5627], ["O", 0.0689, 0.6501, 0.0081], ["O", 0.8833, 0.0394, 0.2841], ["Mg", 0.1582, 0.03, 0.883], ["Mg", 0.3427, 0.7822, 0.8839], ["O", 0.9609, 0.0145, 0.5072], ["O", 0.2413, 0.1427, 0.0203], ["O", 0.3497, 0.9625, 0.1948], ["O", 0.39, 0.4631, 0.1044], ["Mg", 0.8327, 0.7492, 0.1812], ["Mg", 0.5327, 0.505, 0.2067], ["O", 0.631, 0.9216, 0.6378], ["Mg", 0.0117, 0.9225, 0.3443], ["Mg", 0.3329, 0.0144, 0.7053], ["O", 0.2159, 0.7312, 0.2136], ["O", 0.6748, 0.4218, 0.1544], ["O", 0.1887, 0.384, 0.7412], ["O", 0.6826, 0.4468, 0.7493], ["Ta", 0.1823, 0.2479, 0.6327], ["O", 0.5524, 0.6911, 0.5084], ["Ta", 0.3074, 0.8151, 0.3278], ["O", 0.6058, 0.4554, 0.4994], ["Mg", 0.706, 0.7716, 0.592], ["Mg", 0.7142, 0.5882, 0.8555], ["O", 0.3159, 0.188, 0.286], ["Ta", 0.0101, 0.6428, 0.6014], ["Ta", 0.4325, 0.4971, 0.9495], ["O", 0.4416, 0.0165, 0.5598], ["O", 0.9942, 0.0703, 0.9372], ["Mg", 0.7863, 0.4817, 0.5861], ["O", 0.8525, 0.4852, 0.4072], ["Mg", 0.1223, 0.811, 0.08], ["Mg", 0.8683, 0.9913, 0.8471], ["O", 0.8355, 0.6574, 0.5768], ["Mg", 0.5143, 0.3667, 0.6853], ["O", 0.4751, 0.6732, 0.2101], ["Mg", 0.8299, 0.6853, 0.4051], ["O", 0.6923, 0.9679, 0.8825], ["O", 0.5751, 0.5707, 0.9648], ["O", 0.4957, 0.8204, 0.9546], ["O", 0.8563, 0.1733, 0.1053], ["Mg", 0.2626, 0.5364, 0.7347], ["O", 0.1732, 0.9571, 0.7212], ["O", 0.5769, 0.0762, 0.3281], ["Mg", 0.0204, 0.4513, 0.8079], ["O", 0.7242, 0.8275, 0.4221], ["O", 0.2387, 0.1171, 0.5406], ["O", 0.1902, 0.9048, 0.405], ["O", 0.3991, 0.4986, 0.6279], ["Ta", 0.5228, 0.9955, 0.2027], ["O", 0.4186, 0.3657, 0.8535], ["O", 0.9505, 0.2464, 0.4326], ["Mg", 0.9741, 0.242, 0.9804], ["O", 0.5984, 0.218, 0.7359], ["O", 0.0985, 0.3681, 0.9669], ["Mg", 0.3893, 0.1339, 0.439], ["O", 0.1973, 0.8606, 0.9308], ["O", 0.8217, 0.1214, 0.7316], ["O", 0.7611, 0.7037, 0.0187], ["Mg", 0.2543, 0.3587, 0.3273], ["O", 0.1175, 0.6307, 0.7346], ["Ta", 0.8883, 0.1515, 0.5714], ["Mg", 0.7361, 0.9915, 0.3814], ["O", 0.185, 0.3474, 0.4917]]}, "run_times": ["r²SCAN and HSE06 on the channel's crystal in our DFT code (4 atoms): 11 s on 16 vCPUs (Intel Xeon).", "melt, quench and vibrations of the glass with PET-MAD, 6 runs (115 atoms): 2,219 to 2,625 s each on 4 vCPUs (AMD EPYC).", "r²SCAN relaxation of the glass in our DFT code, 6 runs (115 atoms): 159 to 523 s each on 16 vCPUs (AMD EPYC).", "levels of the glass in our DFT code, once with HSE06 and twice with dielectric-dependent PBE0, 6 runs (115 atoms): 299 to 588 s each on 16 vCPUs (AMD EPYC).", "melt and quench of the insulator on the channel with PET-MAD, 10 runs (292 atoms): 970 to 1,974 s each on 16 vCPUs (AMD EPYC, Intel Xeon).", "r²SCAN relaxation of the stack in our DFT code, 10 runs (382 atoms): 326 to 544 s each on 16 vCPUs (AMD EPYC)."]}